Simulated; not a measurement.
{"step": "Al(CH3CH(CH2)CH3)2I* → Al(CH3CH(CH2)CH3)I* + CH3CH(CH2)CH3*", "abbreviations": {"CH3CH(CH2)CH3": "isobutyl, C4H9"}, "face": "θ-CuAl₂(101)", "about": "Part of a network of reactions for the thermal atomic layer deposition of CuAl2 on itself. The slab was cut from the crystal at rev-vdW-DF2's lattice (a = 6.044, c = 4.870 Å), and is 6.3 Å thick, with its lowest 42% of atoms held and Al and Cu outermost. In rev-vdW-DF2 its surface energy is 20% above that of the lowest face that was tried, (001), at chemical potentials midway between those of the film's equilibria with its two neighbouring solids. In rev-vdW-DF2's tests of this slab with Cl, CO and an adatom, a finer k-mesh than the energies' moved an energy of adsorption by up to 0.03 eV (2.5%), a wider cell (where the site was the same) by 0.01 eV (1.1%), and more held layers by 0.11 eV (10.4%), where the percentages are of those energies' mean size. By rev-vdW-DF2's static energies this ending would take up more Al even at the film's Al-poor limit, so a lone fragment here binds to a face that would probably be partly covered. The film is taken to be this form of the crystal, though it may grow in another, or be amorphous.", "method": "Plane-wave PAW DFT in our DFT code. rev-vdW-DF2 made the structures and vibrations, from starts that learned potentials proposed, and r²SCAN+rVV10, optB88-vdW and RPBE are single points on those structures. optB88-vdW is close kin to rev-vdW-DF2, so their agreement shows little, and RPBE has no dispersion, so it binds large fragments too weakly. A star marks what is adsorbed. Each fragment is alone in its cell on a clean face, where a film that grows is crowded and rough. Energies are electronic, with no zero-point energy unless they say so. The slab is Al64Cu32, with its lowest 40 atoms held, in a cell of 1.88 nm² by 25 Å, with a dipole correction. Its k-mesh is 2×2 shifted for structures and 2×2 shifted for energies, which are extrapolated from a Gaussian smearing of 0.2 eV. Each energy had a search for lower electronic states. rev-vdW-DF2's also tested for a magnet, and the other methods have spin only where it found one. Wavenumbers are with the slab held still, so by the reduced mass the stretch of a bond to one of its atoms is too low, by up to about half where that atom is much the lighter. Reactants and products are each at their lowest found, and apart, from runs that aren't among those timed here. Free molecules and solids were relaxed in rev-vdW-DF2 too, in cells and meshes of their own, and each method has one cutoff for them and the slab. Atoms count as bonded within 1.22 times the sum of their covalent radii plus 0.1 Å, and hollows of different stacking aren't told apart.", "search": "The learned potential PET-MAD began 18 scans and 40 guesses with the bonds half made, and refined the lowest, which it also tried at 24 other places. Another learned potential climbed from 32 copies of the lowest tops. DFT tried 1 of the lowest paths, and a lower one may exist. Moves between sites and conformers are taken to be faster than the step. One calculator jumped between all these structures, which is the likely cause of any warning on its trajectory's energy.", "known_errors": ["Against 15 barriers of small molecules on Ru, Rh, Ir and NiAl, derived from measurements (three are those of functionals that match molecular beams, one of them RPBE), the mean absolute error was 0.41 eV (46% of the mean size) in rev-vdW-DF2, 0.50 (55%) in r²SCAN+rVV10, 0.35 (39%) in optB88-vdW and 0.16 (18%) in RPBE. On average rev-vdW-DF2 put the 7 from the gas 0.56 eV (77%) too low, the 5 splittings on the surface 0.29 eV (31%) too low and the 3 recombinations 0.28 eV (22%) too high. In rev-vdW-DF2, 29 differences between them of over 0.2 eV (0.87 on average) were 58% off, and 86% had the right sign. So rev-vdW-DF2 missed our pass mark (0.2 eV and 25%, with differences under 50% off and 85% right in sign). RPBE met it. Trends between faces are barely tested. No measured case had a halogen, a precursor or a large ligand, or was on Mo or a silicide.", "In all 26 whole reactions that were checked against tabulated enthalpies (of metal halides, carbonyls and RuO₄), all four methods put the way from the gaseous precursor to the film too far uphill, by a mean 1.6 to 1.9 eV a molecule (47% to 57% of the mean size). Their spread doesn't show this error, and how it's shared among the steps is unknown.", "A random 162 steps were searched again on PET-MAD alone, about three times as hard and from another seed. In rev-vdW-DF2 its top was over 0.1 eV lower (about 14% of a typical barrier) in 24, and that much higher in 11. Only 10 of the lower ones were converged saddles that lead to the products, and those were at most 0.5 eV lower.", "As a test of the program alone, VASP made r²SCAN+rVV10 single points on the same structures for 1099 steps of smaller fragments without spin. Its barriers differed from our DFT code's by a mean 0.004 eV (0.6% of their mean size), and by at most 0.03."], "outcome": "The top is a saddle that was converged on DFT's forces, with a negative curvature along its mode. DFT relaxations from its two sides gave the structures before and after it. Those could stop at 0.05 eV/Å, so either may be a shelf and no true minimum.", "top_above_the_reactants_eV": {"rev-vdW-DF2": 0.22, "r²SCAN+rVV10": 0.19, "optB88-vdW": 0.24, "RPBE": 0.51, "range": "0.32 eV, 110% of their mean size (0.05 eV without RPBE)"}, "top_above_the_free_molecule_eV": {"rev-vdW-DF2": -1.27, "r²SCAN+rVV10": -1.51, "optB88-vdW": -1.35, "RPBE": 0.32, "range": "1.83 eV, 164% of their mean size (0.24 eV without RPBE)", "signs": "differ, but only by RPBE's"}, "reaction_energy_eV": {"rev-vdW-DF2": -0.25, "r²SCAN+rVV10": -0.3, "optB88-vdW": -0.21, "RPBE": -0.26, "range": "0.09 eV, 35% of their mean size (0.09 eV without RPBE)", "signs": "agree"}, "rates": {"about": "By transition-state theory, at kT/h over the highest in free energy of the top and the two sides, with no tunnelling, diffusion or count of equivalent paths. Where two fragments meet, a constant is per site, and is to be multiplied by both coverages. The adsorbate's atoms vibrate harmonically on a rigid slab, with imaginary modes and those under 50 cm⁻¹ raised to that, which understates the entropy of what is loosely bound.", "°C": [200, 300, 400], "forward": {"rev-vdW-DF2_zero_point_change_to_the_top_eV": -0.02, "rev-vdW-DF2_prefactor_over_the_top_at_300_°C_per_s": "1.8e+12", "log10_rate_constant_per_s": {"rev-vdW-DF2": [10.2, 10.6, 10.8], "r²SCAN+rVV10": [10.5, 10.8, 11.0], "optB88-vdW": [9.9, 10.3, 10.6], "RPBE": [7.0, 8.0, 8.6], "range": [3.5, 2.8, 2.4], "range_without_RPBE": [0.6, 0.5, 0.4]}}, "backward": {"rev-vdW-DF2_zero_point_change_to_the_top_eV": -0.01, "rev-vdW-DF2_prefactor_over_the_top_at_300_°C_per_s": "8.2e+11", "log10_rate_constant_per_s": {"rev-vdW-DF2": [7.1, 7.9, 8.5], "r²SCAN+rVV10": [6.8, 7.7, 8.3], "optB88-vdW": [7.1, 8.0, 8.6], "RPBE": [3.8, 5.2, 6.2], "range": [3.3, 2.8, 2.4], "range_without_RPBE": [0.3, 0.3, 0.3]}}, "from_the_gas": {"about": "Of an ideal gas that is trapped at every collision, and then either leaves or takes this step, on 15 sites a nm².", "collisions_per_site_and_s_at_10_Pa": [4900.0, 4500.0, 4100.0], "log10_chance_per_collision": {"rev-vdW-DF2": [0.0, 0.0, 0.0], "r²SCAN+rVV10": [0.0, 0.0, 0.0], "optB88-vdW": [0.0, 0.0, 0.0], "RPBE": [-9.8, -9.1, -8.6], "range": [9.8, 9.1, 8.6], "range_without_RPBE": [0.0, 0.0, 0.0]}}}, "in_rev-vdW-DF2": {"apart": {"Al(CH3CH(CH2)CH3)2I*": "Al to 1 Al and 1 Cu; I to 1 Al and 1 Cu", "Al(CH3CH(CH2)CH3)I*": "Al to 1 Al and 1 Cu; I to 1 Al", "CH3CH(CH2)CH3*": "C to 1 Al"}, "along_the_path": {"before": {"eV_against_the_top_on_the_structures_mesh": -0.01, "parting_Al1–C2_Å": 2.2, "bonded": "Al to 1 Al and 1 Cu; C to 1 Al; I to 1 Al"}, "top": {"eV_against_the_top_on_the_structures_mesh": 0.0, "parting_Al1–C2_Å": 2.45, "bonded": "Al to 1 Al and 1 Cu; C to 1 Al; I to 1 Al"}, "after": {"eV_against_the_top_on_the_structures_mesh": -0.51, "parting_Al1–C2_Å": 4.04, "bonded": "Al to 1 Al and 1 Cu; C to 1 Al; I to 1 Al"}}, "at_the_top": {"bonds_to_the_slab_Å": {"Al1–Cu(s)": [2.35], "Al1–Al(s)": [2.81], "C2–Al(s)": [2.11], "I28–Al(s)": [3.24]}, "own_bonds_Å": {"Al1–C2": 2.45, "C2–C5": 1.54, "C5–C7": 1.53, "C5–C11": 1.53, "Al1–C15": 1.98, "C15–C18": 1.54, "C18–C20": 1.53, "C18–C24": 1.53, "Al1–I28": 2.65}, "bader_charge_e": -0.22, "bader_charges_e": {"Al1": 1.98, "C2": -0.81, "C5": 0.08, "C7": 0.02, "C11": 0.01, "C15": -0.68, "C18": 0.08, "C20": 0.02, "C24": 0.02, "I28": -0.68}, "work_function_eV": {"clean": 4.58, "with_it": 4.35}, "d_band_centre_of_the_bonded_atoms_when_clean_eV": -3.3, "largest_move_of_a_slab_atom_Å": 0.12, "wavenumbers_cm-1": "82i 19 24 38 47 49 54 65 78 86 100 128 143 172 204 223 240 246 270 273 281 346 359 378 388 425 495 531 608 646 797 806 893 900 924 933 938 944 958 1001 1046 1049 1131 1146 1155 1158 1177 1178 1292 1296 1302 1319 1344 1346 1357 1363 1368 1385 1420 1425 1434 1435 1444 1446 1448 1450 2799 2802 2864 2889 2897 2908 2919 2922 2926 2939 2966 2977 2986 2990 2993 2993 2994 3002", "structure_Å": "Al1 0.00 0.00 1.91; C2 1.11 -2.18 1.99; H3 1.89 -2.87 1.57; H4 1.77 -1.36 2.34; C5 0.49 -2.88 3.22; H6 -0.11 -2.14 3.78; C7 1.60 -3.38 4.15; H8 2.21 -4.14 3.65; H9 2.26 -2.56 4.46; H10 1.17 -3.83 5.06; C11 -0.45 -4.02 2.83; H12 -1.28 -3.66 2.19; H13 -0.90 -4.49 3.72; H14 0.09 -4.80 2.27; C15 0.84 1.01 3.39; H16 0.05 1.76 3.60; H17 0.92 0.40 4.31; C18 2.17 1.72 3.09; H19 2.22 1.97 2.01; C20 3.37 0.83 3.40; H21 3.39 0.56 4.47; H22 3.36 -0.11 2.82; H23 4.32 1.34 3.16; C24 2.29 3.05 3.85; H25 3.23 3.56 3.61; H26 2.25 2.87 4.94; H27 1.46 3.72 3.59; I28 -2.49 -0.60 2.59; Cu(s) -0.02 0.37 -0.40; Al(s) 0.41 -2.03 0.01; Al(s) -2.17 -1.04 -0.60"}}, "notes": ["Whatever has over nine atoms other than H is in a wider cell than the rest. Each energy is taken against its own cell's clean slab.", "No barrier was sought between the gas and its adsorbed state."], "run_times": ["a search for a fragment's poses with the learned potential PET-MAD (124 atoms): 996 s on 16 vCPUs (AMD EPYC).", "a search for a step's saddles with the learned potential PET-MAD (124 atoms): 1,440 s on 16 vCPUs (Intel Xeon).", "rev-vdW-DF2 search for a saddle and its ends in our DFT code, with the learned potential PET-MAD choosing the steps (124 atoms): 1,760 s on 16 vCPUs (Intel Xeon).", "rev-vdW-DF2 relaxation of a slab in our DFT code (96 atoms): 142 s on 16 vCPUs (Intel Xeon).", "rev-vdW-DF2 single point on a slab in our DFT code, with a search for lower electronic states, 3 runs (96 to 124 atoms): 40 to 206 s each on 16 vCPUs (Intel Xeon).", "r²SCAN+rVV10 single point on a slab in our DFT code, with a search for lower electronic states, 2 runs (96 to 124 atoms): 136 to 583 s each on 16 vCPUs (Intel Xeon).", "optB88-vdW single point on a slab in our DFT code, with a search for lower electronic states, 2 runs (96 to 124 atoms): 31 to 41 s each on 16 vCPUs (AMD EPYC).", "RPBE single point on a slab in our DFT code, with a search for lower electronic states, 2 runs (96 to 124 atoms): 27 to 58 s each on 16 vCPUs (AMD EPYC, Intel Xeon).", "searches for saddles and their ends with a learned potential, and not DFT (124 atoms): 32 s on one shared H100.", "rev-vdW-DF2 force constants of an adsorbate by finite differences in our DFT code, 5 runs (124 atoms): 758 to 1,446 s each on 16 vCPUs (AMD EPYC, Intel Xeon)."]}